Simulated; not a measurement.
{"formula": "AlB12H12", "space_group": "P-1", "property": "electric field gradients and quadrupole couplings", "method": {"name": "r²SCAN+rVV10", "program": "dft", "known_error": "In our tests on 74 crystals, none a known magnet or with a U, 83 quadrupole couplings lay typically 10% from the measured ones, but small ones can be far off, and in four salts with nearly degenerate d orbitals Fe's Mössbauer splittings were mostly 1.6 to 3 times too large."}, "notes": ["The gradients are for atoms at rest. Vzz is the tensor's principal value of largest size. A coupling is the size of eQVzz/h, for the isotope's tabulated quadrupole moment Q (Stone, IAEA, INDC(NDS)-0833, 2021). A site's number counts its element's sites in the structure's order.", "The gradients are those of the magnetic state, whose order, uneven filling of the orbitals or slight distortion can give a site a gradient or an asymmetry that the structure's symmetry forbids. Where it makes a site's atoms differ, the largest is given. An NQR line leaves out the hyperfine field of that order, which would split it.", "Our tests had no ²H.", "The remaining notes are on the crystal's structure and ground state.", "r²SCAN+rVV10 can choose the wrong magnetic order, or give one to a crystal that really has none."], "caution": "Some of these results are doubtful; see the notes after them.", "structure": {"cell": {"a": 6.556, "b": 6.985, "c": 10.776, "alpha": 88.06, "beta": 88.62, "gamma": 65.98}, "sites": [["Al", "2i", 0.2294, 0.0482, 0.2536], ["B", "2i", 0.0094, 0.6001, 0.1796], ["B", "2i", 0.0501, 0.0562, 0.6643], ["B", "2i", 0.0686, 0.8231, 0.196], ["B", "2i", 0.0673, 0.6655, 0.33], ["B", "2i", 0.1432, 0.1599, 0.9055], ["B", "2i", 0.1557, 0.4122, 0.6893], ["B", "2i", 0.1823, 0.9431, 0.8087], ["B", "2i", 0.191, 0.1975, 0.5913], ["B", "2i", 0.284, 0.3061, 0.835], ["B", "2i", 0.3415, 0.9551, 0.6758], ["B", "2i", 0.3979, 0.0276, 0.8258], ["B", "2i", 0.4036, 0.1787, 0.6932], ["H", "2i", 0.0355, 0.0344, 0.3966], ["H", "2i", 0.1233, 0.1461, 0.0149], ["H", "2i", 0.1555, 0.571, 0.6457], ["H", "2i", 0.1359, 0.4504, 0.1268], ["H", "2i", 0.1867, 0.7809, 0.8496], ["H", "2i", 0.2101, 0.21, 0.4815], ["H", "2i", 0.2342, 0.5634, 0.3841], ["H", "2i", 0.2436, 0.8229, 0.1522], ["H", "2i", 0.3735, 0.3892, 0.8947], ["H", "2i", 0.4248, 0.8158, 0.3521], ["H", "2i", 0.4355, 0.0828, 0.1173], ["H", "2i", 0.5341, 0.1992, 0.3737]], "relaxed_in": "r²SCAN+rVV10", "starting_structure": "a guess, made by putting other elements into another crystal's structure, and relaxing or resizing it with learned potentials"}, "values": {"sites": {"Al": {"Vzz_1e21_V_per_m2": 2.12, "asymmetry": 0.88, "Vzz_axis": "at 51° to the line to its nearest atom, an H", "isotope": "27Al", "quadrupole_coupling_size_MHz": 7.52, "highest_NQR_line_MHz": 2.03}, "B1": {"Vzz_1e21_V_per_m2": -1.2, "asymmetry": 0.25, "isotope": "11B", "quadrupole_coupling_size_MHz": 1.18, "highest_NQR_line_MHz": 0.594}, "B2": {"Vzz_1e21_V_per_m2": -0.24, "asymmetry": 0.84, "isotope": "11B", "quadrupole_coupling_size_MHz": 0.236, "highest_NQR_line_MHz": 0.131}, "B3": {"Vzz_1e21_V_per_m2": -0.144, "asymmetry": 0.75, "isotope": "11B", "quadrupole_coupling_size_MHz": 0.141, "highest_NQR_line_MHz": 0.077}, "B4": {"Vzz_1e21_V_per_m2": -1.26, "asymmetry": 0.15, "isotope": "11B", "quadrupole_coupling_size_MHz": 1.24, "highest_NQR_line_MHz": 0.621}, "B5": {"Vzz_1e21_V_per_m2": -1.06, "asymmetry": 0.3, "isotope": "11B", "quadrupole_coupling_size_MHz": 1.04, "highest_NQR_line_MHz": 0.527}, "B6": {"Vzz_1e21_V_per_m2": -1.23, "asymmetry": 0.25, "isotope": "11B", "quadrupole_coupling_size_MHz": 1.21, "highest_NQR_line_MHz": 0.609}, "B7": {"Vzz_1e21_V_per_m2": -1.2, "asymmetry": 0.44, "isotope": "11B", "quadrupole_coupling_size_MHz": 1.18, "highest_NQR_line_MHz": 0.609}, "B8": {"Vzz_1e21_V_per_m2": -1.1, "asymmetry": 0.28, "isotope": "11B", "quadrupole_coupling_size_MHz": 1.08, "highest_NQR_line_MHz": 0.545}, "B9": {"Vzz_1e21_V_per_m2": -1.23, "asymmetry": 0.2, "isotope": "11B", "quadrupole_coupling_size_MHz": 1.21, "highest_NQR_line_MHz": 0.607}, "B10": {"Vzz_1e21_V_per_m2": -1.24, "asymmetry": 0.36, "isotope": "11B", "quadrupole_coupling_size_MHz": 1.22, "highest_NQR_line_MHz": 0.623}, "B11": {"Vzz_1e21_V_per_m2": -0.33, "asymmetry": 0.37, "isotope": "11B", "quadrupole_coupling_size_MHz": 0.327, "highest_NQR_line_MHz": 0.167}, "B12": {"Vzz_1e21_V_per_m2": 0.153, "asymmetry": 0.71, "isotope": "11B", "quadrupole_coupling_size_MHz": 0.15, "highest_NQR_line_MHz": 0.081}, "H1": {"Vzz_1e21_V_per_m2": 1.69, "asymmetry": 0.22, "isotope": "2H", "quadrupole_coupling_size_MHz": 0.117, "highest_NQR_line_MHz": 0.094}, "H2": {"Vzz_1e21_V_per_m2": 2.12, "asymmetry": 0.02, "isotope": "2H", "quadrupole_coupling_size_MHz": 0.147, "highest_NQR_line_MHz": 0.111}, "H3": {"Vzz_1e21_V_per_m2": 2.03, "asymmetry": 0.02, "isotope": "2H", "quadrupole_coupling_size_MHz": 0.14, "highest_NQR_line_MHz": 0.106}, "H4": {"Vzz_1e21_V_per_m2": 2.03, "asymmetry": 0.01, "isotope": "2H", "quadrupole_coupling_size_MHz": 0.14, "highest_NQR_line_MHz": 0.106}, "H5": {"Vzz_1e21_V_per_m2": 1.96, "asymmetry": 0.03, "isotope": "2H", "quadrupole_coupling_size_MHz": 0.136, "highest_NQR_line_MHz": 0.103}, "H6": {"Vzz_1e21_V_per_m2": 2.05, "asymmetry": 0.02, "isotope": "2H", "quadrupole_coupling_size_MHz": 0.141, "highest_NQR_line_MHz": 0.107}, "H7": {"Vzz_1e21_V_per_m2": 2.01, "asymmetry": 0.02, "isotope": "2H", "quadrupole_coupling_size_MHz": 0.139, "highest_NQR_line_MHz": 0.105}, "H8": {"Vzz_1e21_V_per_m2": 1.63, "asymmetry": 0.29, "isotope": "2H", "quadrupole_coupling_size_MHz": 0.113, "highest_NQR_line_MHz": 0.093}, "H9": {"Vzz_1e21_V_per_m2": 2.0, "asymmetry": 0.02, "isotope": "2H", "quadrupole_coupling_size_MHz": 0.138, "highest_NQR_line_MHz": 0.104}, "H10": {"Vzz_1e21_V_per_m2": 1.65, "asymmetry": 0.29, "isotope": "2H", "quadrupole_coupling_size_MHz": 0.114, "highest_NQR_line_MHz": 0.094}, "H11": {"Vzz_1e21_V_per_m2": 1.72, "asymmetry": 0.18, "isotope": "2H", "quadrupole_coupling_size_MHz": 0.119, "highest_NQR_line_MHz": 0.095}, "H12": {"Vzz_1e21_V_per_m2": 1.99, "asymmetry": 0.02, "isotope": "2H", "quadrupole_coupling_size_MHz": 0.138, "highest_NQR_line_MHz": 0.104}}}, "ground_state": {"method": "r²SCAN+rVV10", "program": "dft", "energy_above_hull_meV_per_atom": 0, "magnetic_order": "antiferromagnetic", "kind_of_order_is_decided_in_this_method": false}, "notes_on_the_results": {"notes": ["By Löwdin's projections, Al's p orbital along the axis of Vzz holds 0.29 electrons, and the two across it 0.40 each on average. These counts move charge from anions to cations, so they compare only between sites with like neighbours, and to about 0.03 electron. In our tests an imbalance of under 0.2 electron followed the gradient poorly.", "Where the asymmetry is near 1, Vzz's sign and axis say little.", "The remaining notes are on the crystal's structure and ground state.", "Started from a learned potential's guess instead, DFT relaxes the crystal into another form, with space group P-1 and 8.76 Å³ per atom, which is 27 meV per atom lower, and which the energy above the hull doesn't count.", "Where a spin is spread over several atoms, as here, the gap in r²SCAN+rVV10 was typically about half of HSE06's in our tests."]}, "run_times": {"this_property": ["r²SCAN+rVV10 single point with electric field gradients (100 atoms, 45 k-points, spin-polarised): 94 s on 16 vCPUs (AMD EPYC).", "r²SCAN+rVV10 single point (100 atoms, 45 k-points, spin-polarised): 2.7 min on 16 vCPUs (Intel Xeon).", "Together these used 69 vCPU-minutes."]}}